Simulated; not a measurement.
{"formula": "Ta3Rh2Ir", "space_group": "P4/mmm", "property": "optical response and colour of a metal", "method": {"name": "r²SCAN", "program": "dft", "known_error": "In our tests on 21 metals, its reflectance near 633 nm missed the measured one by 4 percentage points in the median, but by 19 to 28 in copper, TiN and AuAl₂, and in an earlier test by 38 in VN."}, "notes": ["The spectrum is that of independent particles, without local fields or spin–orbit coupling. The free electrons' damping isn't calculated, but taken as 0.1 eV. The transitions between bands are smeared by 0.1 eV, and their lifetimes, which would smooth peaks and dips, are left out.", "A reflectance is a flat surface's at normal incidence, and the colour is that of its mirror reflection in daylight. They and ε are means over polarisations. The film is free-standing and has that mean ε, and the sunlight is AM1.5G. The sphere is far smaller than the wavelength, and a value for a range is a mean over photon energy. The dip is the lowest clear local minimum from 390 to 750 nm, and its place is only rough.", "The lowest plasmon is taken as the first energy at which ε₁ rises through zero with an ε₂ under 2, or under 5 if that zero is sharp."], "values": {"unscreened_plasma_energy_of_free_electrons_eV": 7.22, "least_unscreened_plasma_energy_over_polarisations_eV": 6.97, "polarisation_of_plasmon_and_onset": "none, as they are those of the mean ε", "lowest_plasmon_eV": null, "interband_onset_eV": null, "reflectance_percent": {"450 nm": 56, "550 nm": 55, "633 nm": 49, "650 nm": 48}, "permittivity_at_633_nm": {"ε1": 9.6, "ε2": 21}, "dip_in_reflectance": {"wavelength_nm": 720, "reflectance_percent": 45}, "interband_ε2": {"0.5 eV": 38, "0.75 eV": 22, "1 eV": 15, "1.25 eV": 13, "1.5 eV": 12, "2 eV": 22, "3 eV": 23, "5 eV": 13}, "colour_CIELAB": {"L*": 78, "a*": -3, "b*": -2, "C*": 4}, "sunlight_absorbed_by_an_opaque_piece_percent": 37, "daylight_through_a_10_nm_film_percent": 17, "width_of_hyperbolic_range_eV": 0.0, "absorption_of_a_small_sphere_in_water_um2_per_um3": {"400 to 700 nm": 10, "700 to 1350 nm": 6.9}, "mean_interband_ε2_from_800_to_2500_nm": 18}, "structure": {"cell": {"a": 2.861, "c": 11.492}, "sites": [["Ta", "1a", 0, 0, 0], ["Ta", "2g", 0, 0, 0.3328], ["Rh", "2h", 0.5, 0.5, 0.1654], ["Ir", "1d", 0.5, 0.5, 0.5]], "relaxed_in": "r²SCAN", "starting_structure": "a calculated one from the Alexandria database"}, "ground_state": {"method": "r²SCAN", "program": "dft", "energy_above_hull_meV_per_atom": 53, "magnetic_order": "none"}, "notes_on_the_results": {"notes": ["The free electrons' plasma energy is 7.22 eV (7.3 across c and 7.0 along c). The mean ε₁ first rises through zero at 1.57 eV, but with an ε₂ of 14 that is too damped to count as a plasmon. The mean ε has no plasmon up to 24 eV.", "Up to 8 eV, the mean ε₂ of the transitions between bands has a local peak of 27 at 2.3 eV. It is already over 1 at 0.3 eV, the lowest energy that is looked at, so no onset is given.", "At 633 nm, by axis, ε is 11 + 26i across c and 6.8 + 13i along c. Depending on the polarisation, it reflects 53% across c and 41% along c, a contrast of 12 points.", "Between 0.5 and 5 eV, a small sphere of it in water absorbs with its most prominent peak at 1.55 eV, where its cross-section for each volume is 13 μm² per μm³ and ε is −3.8 + 8.8i for the polarisation that absorbs most. By 5 eV that cross-section has risen further, to 41. The sphere's plasmon needs ε₁ near −3.5 and a small ε₂.", "From 3.34 eV to 4.94 eV, ε₁ is negative for one polarisation and positive for another, and that is the widest of several such stretches. But to count as hyperbolic it has to be larger in size than ε₂ in both, and no such range is 0.05 eV wide. Within that stretch it comes nearest at 3.88 eV, where ε is −5.6 + 15i across c and 5.2 + 13i along c."]}, "run_times": {"this_property": ["r²SCAN single point with independent-particle optics (6 atoms, 676 k-points, 338-point k-mesh for the optics, 107 bands, k·p interpolation between the k-points): 74 s on 4 vCPUs (AMD EPYC)."]}}